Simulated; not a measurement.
{"formula": "Cs2PaUO6", "space_group": "Fm-3m", "property": "relaxed structure and formation energy", "method": {"name": "r²SCAN", "program": "dft", "known_error": "On compounds of Pa to Cm in our tests, with or without rVV10, it missed over 50 measured formation enthalpies by 0.07 to 0.08 eV per atom and 147 volumes by 2.2% on average. Its competing phases and elements may have used any of our builds. Put on one zero, their energies agreed within 0.13 meV per atom in nine of ten, but about one magnetic run in fifty ended in another state."}, "notes": ["A learned potential took the relaxation's first steps, and DFT finished it. No distortion of lower symmetry was looked for, except any that an order of spins or orbitals brings, so the crystal may be unstable against one.", "The values with spin–orbit coupling rest on a further run, with no atom moved and the spins started along c. All the others leave it out. With Pa to Cm we haven't tested the coupling's effect on the formation energy against measurement, and it can differ much between functionals and between programs.", "The hull is built from a list of measured and predicted phases of these elements, in the same method. Most of those were relaxed by a learned potential and then loosely by DFT, which in a few left the potential's cell as it was.", "In our tests the cohesive energies of Th to Cm missed by up to 1 eV per atom.", "The formation energy is relative to bcc Cs, tetragonal Pa, α-U and O₂ molecules.", "Our list of phases has no other structure of this formula, so none was compared.", "Few compounds of Pa have been made, so a missing competing phase is likelier than usual.", "A partly filled 5f shell has several states in r²SCAN, and a calculation can end in one that is up to 0.1 eV per atom above the lowest, with another gap and another ranking of the magnetic orders.", "The moments on uranium are the spins alone, without the orbital moment, which opposes the spin and is usually as large or larger. The real moments on uranium, and their order, may be quite different, or they may vanish.", "Protactinium and uranium have no stable isotopes, so this crystal is radioactive.", "With spin–orbit coupling a gap in r²SCAN is usually too narrow, so it needn't be nearer the real one than the gap without.", "r²SCAN can choose the wrong magnetic order, or give one to a crystal that really has none."], "caution": "Some of these results are doubtful; see the notes after them.", "values": {"formation_energy_eV_per_atom": -3.202, "energy_above_hull_meV_per_atom": 3, "cohesive_energy_eV_per_atom": 6.23, "band_gap_eV": 1.66, "gap_is_direct": false, "least_direct_gap_eV": 1.68, "density_g_per_cm3": 8.06, "volume_Å3_per_atom": 17.12, "magnetic_order": "ferromagnetic", "kind_of_order_is_decided_in_this_method": false, "net_moment_μB_per_formula_unit": 1.0, "formation_energy_with_spin_orbit_eV_per_atom": -3.224, "band_gap_with_spin_orbit_eV": 1.29, "dimensions_of_bonding": 3, "is_polar": false, "nearest_neighbours_Å": {"U–O": 2.19, "Pa–O": 2.21, "Cs–O": 3.12}, "neighbours": {"Cs": "12 O at 3.12 Å [CsO₁₂ cuboctahedron]", "Pa": "6 O at 2.21 Å [PaO₆ octahedron]", "U": "6 O at 2.19 Å [UO₆ octahedron]", "O": "1 U at 2.19 Å, 1 Pa at 2.21 Å and 4 Cs at 3.12 Å"}, "shortest_distances_of_other_pairs_Å": {"Cs–Pa": 3.82, "Cs–U": 3.82}, "lowest_mixture_of_other_formulas": [{"formula": "CsPaO3", "space_group": "Fd-3m", "share_of_atoms": 0.5, "formation_energy_eV_per_atom": -3.303, "structure_is_from": "our own calculations"}, {"formula": "CsUO3", "space_group": "Pm-3m", "share_of_atoms": 0.5, "formation_energy_eV_per_atom": -3.106, "structure_is_from": "the Materials Project"}], "energy_above_that_mixture_meV_per_atom": 3}, "structure": {"cell": {"a": 8.815}, "sites": [["Cs", "8c", 0.25, 0.25, 0.25], ["Pa", "4a", 0, 0, 0], ["U", "4b", 0.5, 0.5, 0.5], ["O", "24e", 0.2512, 0, 0]], "relaxed_in": "r²SCAN", "before_relaxation": {"source": "a calculated one from the Alexandria database", "space_group": "Fm-3m", "cell": {"a": 8.868}, "sites": [["Cs", "8c", 0.25, 0.25, 0.25], ["Pa", "4a", 0, 0, 0], ["U", "4b", 0.5, 0.5, 0.5], ["O", "24e", 0.2512, 0, 0]]}}, "notes_on_the_results": {"notes": ["Another state ties with parallel spins, which are shown by convention.", "The lowest orders that were compared lie within 1 meV per magnetic atom of each other, so in this method the crystal would order only below about 10 K, if at all, unless other pairs of spins couple more strongly.", "Through its 6 O, Pa shares corners with 6 U. Through its 6 O, U shares corners with 6 Pa. That count leaves out Cs.", "The magnetic order is undecided, since the lowest states are too close to rank with confidence.", "The gap depends on the order: in r²SCAN and on the same k-points, another state, with opposed spins and no net moment, has a gap that is 0.11 eV wider.", "The band gap is indirect, from W to Γ. Both edges of the gap belong to the majority spin. The least direct gap within one spin lies at Γ. r²SCAN puts the filled 5f levels of uranium too high and the empty ones too low, so the real gap may be much wider than r²SCAN's, as it was by 1.5 to 2 eV in our tests of three dioxides."]}, "run_times": {"relaxation_and_ground_state": ["The learned potential PET-OMat, first guess at the structure, which DFT may not use (10 atoms): 8 s on 4 vCPUs (AMD EPYC).", "r²SCAN single point, 6 runs: from 4 s (10 atoms, 4×4×4 k-mesh, light settings) to 13 s (20 atoms, 32 k-points, spin-polarised, light settings) on 4 vCPUs (AMD EPYC), summing to 51 s.", "r²SCAN single point (20 atoms, 108 k-points, spin-polarised): 8 s on 16 vCPUs (AMD EPYC).", "r²SCAN relaxation (10 atoms, 4×4×4 k-mesh, spin-polarised, 4 steps): 23 s on 4 vCPUs (AMD EPYC).", "r²SCAN single point with band energies, 3 runs (10 atoms, spin-polarised): from 10 s (4×4×4 k-mesh, bands at 11 k-points) to 14 s (6×6×6 k-mesh, bands at 33 k-points) on 4 vCPUs (AMD EPYC), summing to 36 s.", "r²SCAN+SOC single point with band energies (10 atoms, 4×4×4 k-mesh, bands at 11 k-points): 20 s on 4 vCPUs (AMD EPYC).", "r²SCAN+SOC single point with band energies (10 atoms, 4×4×4 k-mesh, with a search for the band edges over many further k-points): 9 s on 16 vCPUs (Intel Xeon).", "Together these used 14 vCPU-minutes."]}}